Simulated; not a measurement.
{"formula": "SrZn3(CO3)4", "space_group": "R32", "property": "infrared spectrum", "method": {"name": "r²SCAN, from the harmonic vibrations at Γ and the Born charges", "program": "dft", "known_error": "In our tests of r²SCAN on 200 measured infrared and Raman lines of 41 crystals, half of the frequencies were within 1.6% and nine in ten within 7%, soft ones worst, but no intensity was compared with a measurement."}, "notes": ["By symmetry, the optical modes are 7A1, seen in Raman spectra alone; 12A2, seen in infrared spectra alone; and 19E, seen in both Raman and infrared spectra.", "Only a few kinds of bond are examined in naming a mode's motion, so it may also stretch others.", "The lines are at their harmonic, transverse frequencies, and a negative one is imaginary. Stability away from Γ wasn't calculated. Intensities are areas, averaged over directions and for a mole of the formula as it's written. A relative one has the largest as 100, and is null where symmetry forbids the line. Brackets give the direction of the field that is absorbed. Only the main shares of the kinetic energy are given.", "The remaining notes are on the crystal's structure and ground state.", "The gap in r²SCAN is typically 20 to 30% too narrow, by our tests."], "caution": "Some of these results are doubtful; see the notes after them.", "values": {"infrared_active_lines": 31, "strongest_line_cm-1": null, "as_calculated_for_the_unstable_structure": {"strongest_line_cm-1": 1394, "its_intensity_km_per_mol": 8273, "total_intensity_km_per_mol": 15637, "highest_polar_longitudinal_frequency_cm-1": 1603, "lines": [{"frequency_cm-1": -46, "symmetry": "A2 (∥ c)", "relative_intensity": 0, "raman_active": false, "kinetic_energy": "O 53%, Sr 30%, Zn 15%"}, {"frequency_cm-1": 71, "symmetry": "E (⊥ c)", "relative_intensity": 0, "raman_active": true, "kinetic_energy": "Sr 45%, O 31%, Zn 22%"}, {"frequency_cm-1": 107, "symmetry": "A2 (∥ c)", "relative_intensity": 2, "raman_active": false, "kinetic_energy": "Zn 67%, O 30%"}, {"frequency_cm-1": 111, "symmetry": "E (⊥ c)", "relative_intensity": 0, "raman_active": true, "kinetic_energy": "Zn 55%, O 36%"}, {"frequency_cm-1": 122, "symmetry": "A1", "relative_intensity": null, "raman_active": true, "kinetic_energy": "Zn 69%, O 24%"}, {"frequency_cm-1": 127, "symmetry": "A2 (∥ c)", "relative_intensity": 0, "raman_active": false, "kinetic_energy": "O 76%"}, {"frequency_cm-1": 138, "symmetry": "E (⊥ c)", "relative_intensity": 2, "raman_active": true, "kinetic_energy": "Zn 50%, O 43%"}, {"frequency_cm-1": 168, "symmetry": "A2 (∥ c)", "relative_intensity": 0, "raman_active": false, "kinetic_energy": "O 48%, Zn 35%, Sr 16%"}, {"frequency_cm-1": 169, "symmetry": "E (⊥ c)", "relative_intensity": 2, "raman_active": true, "kinetic_energy": "O 62%, Zn 25%"}, {"frequency_cm-1": 173, "symmetry": "E (⊥ c)", "relative_intensity": 5, "raman_active": true, "kinetic_energy": "Zn 57%, O 33%"}, {"frequency_cm-1": 185, "symmetry": "A2 (∥ c)", "relative_intensity": 0, "raman_active": false, "kinetic_energy": "O 67%, Zn 23%"}, {"frequency_cm-1": 198, "symmetry": "E (⊥ c)", "relative_intensity": 5, "raman_active": true, "kinetic_energy": "O 68%, Zn 21%"}, {"frequency_cm-1": 214, "symmetry": "A1", "relative_intensity": null, "raman_active": true, "kinetic_energy": "O 68%, Zn 26%"}, {"frequency_cm-1": 251, "symmetry": "E (⊥ c)", "relative_intensity": 3, "raman_active": true, "kinetic_energy": "O 83%", "motion": "shifts CO₃ groups"}, {"frequency_cm-1": 281, "symmetry": "A2 (∥ c)", "relative_intensity": 0, "raman_active": false, "kinetic_energy": "O 76%", "motion": "stretches Zn–O"}, {"frequency_cm-1": 282, "symmetry": "E (⊥ c)", "relative_intensity": 0, "raman_active": true, "kinetic_energy": "O 81%", "motion": "stretches Zn–O"}, {"frequency_cm-1": 303, "symmetry": "A2 (∥ c)", "relative_intensity": 2, "raman_active": false, "kinetic_energy": "O 76%", "motion": "stretches Zn–O"}, {"frequency_cm-1": 307, "symmetry": "E (⊥ c)", "relative_intensity": 4, "raman_active": true, "kinetic_energy": "O 88%", "motion": "turns CO₃ groups"}, {"frequency_cm-1": 317, "symmetry": "A2 (∥ c)", "relative_intensity": 2, "raman_active": false, "kinetic_energy": "O 74%", "motion": "stretches Zn–O"}, {"frequency_cm-1": 337, "symmetry": "E (⊥ c)", "relative_intensity": 3, "raman_active": true, "kinetic_energy": "O 74%", "motion": "stretches Zn–O"}, {"frequency_cm-1": 352, "symmetry": "E (⊥ c)", "relative_intensity": 0, "raman_active": true, "kinetic_energy": "O 85%", "motion": "stretches Zn–O"}, {"frequency_cm-1": 384, "symmetry": "A1", "relative_intensity": null, "raman_active": true, "kinetic_energy": "O 89%", "motion": "turns CO₃ groups"}, {"frequency_cm-1": 688, "symmetry": "E (⊥ c)", "relative_intensity": 0, "raman_active": true, "kinetic_energy": "O 93%", "motion": "bends CO₃ groups"}, {"frequency_cm-1": 706, "symmetry": "E (⊥ c)", "relative_intensity": 0, "raman_active": true, "kinetic_energy": "O 92%", "motion": "bends CO₃ groups"}, {"frequency_cm-1": 707, "symmetry": "A1", "relative_intensity": null, "raman_active": true, "kinetic_energy": "O 93%", "motion": "bends CO₃ groups"}, {"frequency_cm-1": 716, "symmetry": "A2 (∥ c)", "relative_intensity": 0, "raman_active": false, "kinetic_energy": "O 92%", "motion": "bends CO₃ groups"}, {"frequency_cm-1": 731, "symmetry": "E (⊥ c)", "relative_intensity": 0, "raman_active": true, "kinetic_energy": "O 90%", "motion": "bends CO₃ groups"}, {"frequency_cm-1": 839, "symmetry": "A2 (∥ c)", "relative_intensity": 3, "raman_active": false, "kinetic_energy": "C 78%, O 22%", "motion": "bends CO₃ groups"}, {"frequency_cm-1": 853, "symmetry": "E (⊥ c)", "relative_intensity": 0, "raman_active": true, "kinetic_energy": "C 76%, O 24%", "motion": "bends CO₃ groups"}, {"frequency_cm-1": 862, "symmetry": "A2 (∥ c)", "relative_intensity": 0, "raman_active": false, "kinetic_energy": "C 77%, O 23%", "motion": "bends CO₃ groups"}, {"frequency_cm-1": 1085, "symmetry": "A1", "relative_intensity": null, "raman_active": true, "kinetic_energy": "O 100%", "motion": "stretches C–O symmetrically"}, {"frequency_cm-1": 1104, "symmetry": "E (⊥ c)", "relative_intensity": 1, "raman_active": true, "kinetic_energy": "O 99%", "motion": "stretches C–O symmetrically"}, {"frequency_cm-1": 1117, "symmetry": "A1", "relative_intensity": null, "raman_active": true, "kinetic_energy": "O 100%", "motion": "stretches C–O symmetrically"}, {"frequency_cm-1": 1394, "symmetry": "E (⊥ c)", "relative_intensity": 100, "raman_active": true, "kinetic_energy": "C 73%, O 27%", "motion": "stretches C–O antisymmetrically"}, {"frequency_cm-1": 1408, "symmetry": "E (⊥ c)", "relative_intensity": 0, "raman_active": true, "kinetic_energy": "C 73%, O 27%", "motion": "stretches C–O antisymmetrically"}, {"frequency_cm-1": 1427, "symmetry": "A1", "relative_intensity": null, "raman_active": true, "kinetic_energy": "C 73%, O 26%", "motion": "stretches C–O antisymmetrically"}, {"frequency_cm-1": 1480, "symmetry": "A2 (∥ c)", "relative_intensity": 1, "raman_active": false, "kinetic_energy": "C 73%, O 27%", "motion": "stretches C–O antisymmetrically"}, {"frequency_cm-1": 1505, "symmetry": "E (⊥ c)", "relative_intensity": 47, "raman_active": true, "kinetic_energy": "C 73%, O 27%", "motion": "stretches C–O antisymmetrically"}]}}, "structure": {"cell": {"a": 9.602, "c": 7.932}, "sites": [["Sr", "3a", 0, 0, 0], ["Zn", "9d", 0.5419, 0, 0], ["C", "3b", 0, 0, 0.5], ["C", "9e", 0.4543, 0, 0.5], ["O", "9e", 0.5895, 0, 0.5], ["O", "9e", 0.8657, 0, 0.5], ["O", "18f", 0.0096, 0.2099, 0.1882]], "relaxed_in": "r²SCAN", "starting_structure": "a calculated one from the Alexandria database"}, "ground_state": {"method": "r²SCAN", "program": "dft", "energy_above_hull_meV_per_atom": 29, "magnetic_order": "none"}, "notes_on_the_results": {"notes": ["No line or strength counts as a value, since the structure is unstable.", "The Born charges, as means over directions and each element's atoms, are 2.49 for Sr, 2.55 for Zn, 2.34 for C and −1.62 for O. A line's dipole needn't follow from the mean Born charges, since their principal values run from 0.25 to 3.46 for C and from −2.90 to −0.79 for O.", "An imaginary frequency means that in r²SCAN the crystal would distort along that vibration. Moving the atoms along the vibration at 46i cm⁻¹ would lower the space group to R3."]}, "run_times": {"this_property": ["r²SCAN DFPT Γ-point phonons, permittivity and Born charges with their ground state (20 atoms, 54 k-points, further k-points of its own for the field's response): 73 s on 16 vCPUs (Intel Xeon)."]}}